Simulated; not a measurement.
{"formula": "Ti5CN4", "space_group": "R-3m", "property": "orbital make-up of the electronic states", "method": {"name": "r²SCAN, with Löwdin's projections of the states", "program": "our DFT code", "known_error": "In our tests on 61 crystals, our DFT code and VASP agreed within 0.05 eV on a centre and 1 point on a share nine times in ten, but another choice of orbitals often changes a share by 10 to 60% of itself, and typically moves a centre by 0.1 eV, or by 0.3 for an early metal's d and 0.7 for a metal's p."}, "notes": ["Our DFT code projects the states on free atoms' orbitals, made orthogonal by Löwdin's method, and our own script averages over energy, so counts and shares are approximate.", "A shell's centre is the mean energy of the middle 80% of its filled states, over all its element's atoms, and its marks are the means around their 10% and 90% points. Its count includes its share of the bonds, so a formally empty shell has one too.", "What a shell has below the lowest energy that is counted, as in the 2s bands of N, O and F, is left out, so its count can be short.", "Energies are from the Fermi level, and states are counted down to −12 eV. A shell may have gaps between its marks, so its centre is a mean and needn't be a level. Weight in a distant band can pull a mark far out, and the centre too.", "Densities of states are of both spins, and are converged to about 5%, except beside narrow peaks and in dips. Those at the Fermi level are averaged over about 0.1 eV, so beside a steep edge they take in its tail.", "The rest of the states lies in shells that aren't named, such as most elements' outer s, or in no orbital, as between the atoms. Most metals' empty p shells aren't projected on, so their neighbours' counts and shares take in part of that weight."], "structure": {"cell": {"a": 3.007, "c": 36.798}, "sites": [["Ti", "3a", 0, 0, 0], ["Ti", "6c", 0, 0, 0.1998], ["Ti", "6c", 0, 0, 0.3994], ["C", "3b", 0, 0, 0.5], ["N", "6c", 0, 0, 0.0988], ["N", "6c", 0, 0, 0.3001]], "relaxed_in": "r²SCAN", "starting_structure": "a calculated one from the Materials Project"}, "values": {"filled_shells": {"Ti 3d": {"electrons_per_atom": 2.5, "centre_eV": -4.05, "lower_mark_eV": -6.9, "upper_mark_eV": -0.5}, "C 2p": {"electrons_per_atom": 3.4, "centre_eV": -3.81, "lower_mark_eV": -5.8, "upper_mark_eV": -2.2}, "N 2p": {"electrons_per_atom": 4.2, "centre_eV": -5.44, "lower_mark_eV": -7.0, "upper_mark_eV": -3.5}}, "states_at_the_fermi_level_per_eV_per_atom": 0.39, "mean_states_per_eV_per_atom_in_ranges_from_the_fermi_level": {"−1.5 to 0 eV": 0.23, "−0.3 to 0 eV": 0.34, "0 to 0.3 eV": 0.41, "0 to 1.5 eV": 0.6}, "shares_at_the_fermi_level_percent": {"Ti 3d": 84, "N 2p": 11, "C 2p": 3, "the rest": 2}, "states_at_the_fermi_level_per_eV_per_atom_of_its_element": {"Ti 3d": 0.66, "C 2p": 0.11, "N 2p": 0.11}}, "ground_state": {"method": "r²SCAN", "program": "our DFT code", "energy_above_hull_meV_per_atom": 11, "magnetic_order": "none"}, "notes_on_the_results": {"notes": ["Within 1.5 eV of the Fermi level the density of states, per eV and atom and averaged over about 0.1 eV, is highest (0.97) at the upper end of that range. Within 1.5 eV of the Fermi level it is lowest (0.11) at the lower end of that range."]}, "run_times": {"this_property": ["Our DFT code, r²SCAN single point with density of states (10 atoms, 14×14×14 k-mesh, 25×25×25 k-mesh for the density of states): 27 s on 16 vCPUs (AMD EPYC)."]}}